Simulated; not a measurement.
{"formula": "Ba2PbZrO6", "space_group": "Fm-3m", "property": "orbital make-up of the electronic states", "method": {"name": "r²SCAN, with Löwdin's projections of the states", "program": "our DFT code", "known_error": "In our tests on 61 crystals, our DFT code and VASP agreed within 0.05 eV on a centre and 1 point on a share nine times in ten, but another choice of orbitals often changes a share by 10 to 60% of itself, and typically moves a centre by 0.1 eV, or by 0.3 for an early metal's d and 0.7 for a metal's p."}, "notes": ["Our DFT code projects the states on free atoms' orbitals, made orthogonal by Löwdin's method, and our own script averages over energy, so counts and shares are approximate.", "A shell's centre is the mean energy of the middle 80% of its filled states, over all its element's atoms, and its marks are the means around their 10% and 90% points. Its count includes its share of the bonds, so a formally empty shell has one too.", "What a shell has below the lowest energy that is counted, as in the 2s bands of N, O and F, is left out, so its count can be short.", "Energies are from the valence-band top, and states are counted down to −12 eV, or −17 for Ba 5p and Pb 6s. A shell may have gaps between its marks, so its centre is a mean and needn't be a level. Weight in a distant band can pull a mark far out, and the centre too.", "The shares of the highest filled and the lowest empty state are means over any states that are degenerate with them. Those within 0.3 eV can differ, since a flatter band nearby can outweigh that state.", "The rest of the states lies in shells that aren't named, such as most elements' outer s, or in no orbital, as between the atoms. Most metals' empty p shells aren't projected on, so their neighbours' counts and shares take in part of that weight.", "The empty d shell of Ba is projected on for the shares, and not for the counts.", "The d shell of Ba is wide enough to take in part of the neighbours' states, so its weight in the filled states can be too high.", "These states are calculated without spin–orbit coupling, which would split Ba 5p and Pb 6p.", "The remaining notes are on the crystal's structure and ground state.", "The gap in r²SCAN is typically 20 to 30% too narrow, by our tests."], "structure": {"cell": {"a": 8.483}, "sites": [["Ba", "8c", 0.25, 0.25, 0.25], ["Pb", "4a", 0, 0, 0], ["Zr", "4b", 0.5, 0.5, 0.5], ["O", "24e", 0.2544, 0, 0]], "relaxed_in": "r²SCAN", "starting_structure": "a calculated one from the Alexandria database"}, "values": {"filled_shells": {"Ba 5p": {"electrons_per_atom": 5.9, "centre_eV": -10.62, "lower_mark_eV": -10.8, "upper_mark_eV": -10.2}, "Pb 6s": {"electrons_per_atom": 0.9, "centre_eV": -6.81, "lower_mark_eV": -7.0, "upper_mark_eV": -6.3}, "Pb 6p": {"electrons_per_atom": 0.9, "centre_eV": -3.34, "lower_mark_eV": -4.9, "upper_mark_eV": -1.8}, "Zr 4d": {"electrons_per_atom": 1.9, "centre_eV": -2.58, "lower_mark_eV": -4.8, "upper_mark_eV": -1.6}, "O 2p": {"electrons_per_atom": 5.1, "centre_eV": -1.5, "lower_mark_eV": -3.7, "upper_mark_eV": -0.4}}, "shares_within_0.3_eV_of_the_valence_band_top_percent": {"O 2p": 96, "Ba 5d": 1, "the rest": 2}, "shares_within_0.3_eV_of_the_conduction_band_bottom_percent": {"Pb 6s": 39, "O 2p": 29, "Zr 4d": 18, "the rest": 14}, "shares_of_the_highest_filled_state_percent": {"O 2p": 99, "the rest": 1}, "shares_of_the_lowest_empty_state_percent": {"Pb 6s": 40, "O 2p": 25, "Zr 4d": 21, "the rest": 14}}, "ground_state": {"method": "r²SCAN", "program": "our DFT code", "energy_above_hull_meV_per_atom": 0, "magnetic_order": "none"}, "notes_on_the_results": {"notes": ["The highest energy at which Ba 5p holds most of the states is −10.43 eV, and the next band begins 3.25 eV above that."]}, "run_times": {"this_property": ["Our DFT code, r²SCAN single point with density of states, 2 runs (10 atoms, 5×5×5 k-mesh, 12×12×12 k-mesh for the density of states): 6 to 11 s each on 16 vCPUs.", "Of these, the runs added for the analysis of the shells (methods run: r²SCAN) used 2.9 vCPU-minutes.", "Of these, the runs added for the analysis of the band edges (methods run: r²SCAN) used 96 vCPU-seconds.", "A calculation may also rest on runs that weren't added for it."]}}